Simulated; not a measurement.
{"formula": "La4Pt2Ga5", "space_group": "P2/m", "property": "electric field gradients and quadrupole couplings", "method": {"name": "r²SCAN", "program": "dft", "known_error": "These runs use's own PAW data, which differ from the ground state's."}, "notes": ["The gradients are for atoms at rest. Vzz is the tensor's principal value of largest size. A coupling is the size of eQVzz/h, for the isotope's tabulated quadrupole moment Q (Stone, IAEA, INDC(NDS)-0833, 2021). A site's number counts its element's sites in the structure's order.", "Spin–orbit coupling is left out, which can move the gradients at and beside Pt. In our tests it moved some heavy elements' by next to nothing, and Bi's in Bi₂Se₃ by over half.", "We haven't compared a gradient at Pt with measurement, so the known error doesn't cover it."], "caution": "Some of these results are doubtful; see the notes after them.", "structure": {"cell": {"a": 7.185, "b": 3.962, "c": 9.383, "beta": 93.45}, "sites": [["La", "2m", 0.2471, 0, 0.5621], ["La", "2m", 0.3233, 0, 0.125], ["Pt", "2n", 0.4274, 0.5, 0.3543], ["Ga", "1b", 0, 0.5, 0], ["Ga", "2n", 0.0552, 0.5, 0.2966], ["Ga", "2n", 0.294, 0.5, 0.8388]], "relaxed_in": "r²SCAN", "starting_structure": "a guess, made by putting other elements into a known structure and scaling its cell"}, "values": {"sites": {"La1": {"Vzz_1e21_V_per_m2": 7.43, "asymmetry": 0.6, "isotope": "139La", "quadrupole_coupling_size_MHz": 37.0, "highest_NQR_line_MHz": 7.63}, "La2": {"Vzz_1e21_V_per_m2": 12.0, "asymmetry": 0.28, "isotope": "139La", "quadrupole_coupling_size_MHz": 60.0, "highest_NQR_line_MHz": 12.8}, "Pt": {"Vzz_1e21_V_per_m2": 38.3, "asymmetry": 0.37, "Vzz_axis": "along b"}, "Ga1": {"Vzz_1e21_V_per_m2": -8.73, "asymmetry": 0.85, "isotope": "69Ga", "quadrupole_coupling_size_MHz": 36.1, "highest_NQR_line_MHz": 20.1}, "Ga2": {"Vzz_1e21_V_per_m2": -6.95, "asymmetry": 0.42, "isotope": "69Ga", "quadrupole_coupling_size_MHz": 28.8, "highest_NQR_line_MHz": 14.8}, "Ga3": {"Vzz_1e21_V_per_m2": -5.09, "asymmetry": 0.74, "isotope": "69Ga", "quadrupole_coupling_size_MHz": 21.0, "highest_NQR_line_MHz": 11.4}}}, "ground_state": {"method": "r²SCAN", "program": "dft", "energy_above_hull_meV_per_atom": 200, "magnetic_order": "none"}, "notes_on_the_results": {"notes": ["By Löwdin's projections in the DFT code, Pt's d orbitals hold 8.99 electrons, and dxy + dx²−y² − (dxz + dyz)/2 − dz² is 0.00, with z along the axis of Vzz. These counts move charge from anions to cations, so they compare only between sites with like neighbours, and to about 0.03 electron. A positive imbalance makes Vzz more positive, but uneven p orbitals, which aren't counted, often outweigh it.", "The gradient at Pt is what is left of large parts that cancel.", "At La1, La2, Ga1, Ga2 and Ga3, a coarser mesh of k-points may change the gradient by up to a quarter, or by 0.04 × 10²¹ V/m² where it is small.", "Where the asymmetry is near 1, Vzz's sign and axis say little.", "The remaining notes are on the crystal's structure and ground state.", "The crystal's relaxation moved far from the starting structure."]}, "run_times": {"this_property": ["r²SCAN single point with electric field gradients (11 atoms, 720 k-points): 98 s on 4 vCPUs (Intel Xeon).", "r²SCAN single point with electric field gradients on a coarser k-mesh as a check (11 atoms, 336 k-points): 54 s on 4 vCPUs (Intel Xeon).", "r²SCAN single point (11 atoms, 336 k-points): 28 s on 16 vCPUs (AMD EPYC).", "Together these used 18 vCPU-minutes."]}}